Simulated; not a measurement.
{"material": "amorphous Si₂N₂O", "defect": "W in place of Si", "method": "These results are calculated by density functional theory, in the hybrid HSE06 unless a key names another functional. The film is modelled by 6 periodic cells, with no surface, which were chosen from 32 for a low energy, a wide gap and few dangling bonds. First the learned potential PET-MAD-S 1.6 quenched 1 from the melt at about 60 K/ps, with springs to keep hot anions from pairing; learned NEP potentials quenched 5 from the melt at about 4 K/ps and a chosen density, with springs against gas molecules, and the learned PET-MAD-S 1.6 annealed those. r²SCAN then aged each by keeping whichever of over 100 local disturbances lowered it, and r²SCAN+rVV10 relaxed it to zero stress. Plain r²SCAN then relaxed its atoms once more. Each site is a random Si atom of a cell. The film only relaxes about the defect, and isn't melted or annealed with it, so an impurity that was there during growth may be bonded otherwise. Our plane-wave PAW DFT code relaxed each charge at fixed volume and spin, first in r²SCAN (500 eV) from distorted starts and from the neighbouring charges' structures, and then in HSE06 (450 eV) from the best of those, at the k-point (¼, ¼, ¼), with Γ too for the band edges. Spin–orbit coupling and zero-point motion are left out. Charged cells have Kumagai and Oba's correction, and vertical levels that of Gake et al., both in our own code, with the film's dielectric constants from perturbation theory in r²SCAN, at Γ in one to three of its cells.", "known_error": "In our tests, mostly on vacancies, H and main-group guests in oxides and nitrides, a site's thermodynamic level in HSE06 moved by 0.05 eV in VASP at the same structures (root mean square), by 0.2 in a cell four times as large, and by 0.2 with 60% more starts, which moved a mean of six sites by 0.1. Most hardly moved, and a few by 1 eV or more. Those starts moved HSE06's vertical levels by 0.4 eV, and formation energies in both HSE06 and r²SCAN by 0.2, apart from two sites in Si₃N₄. Where we compared them, HSE06's gaps of such cells lay from about 1.5 eV under measured ones (SiO₂ and AlN) to about 1 over (Nb₂O₅), so whether a level near an edge is in a real film's gap isn't settled.", "check_against_measurements": "We found no measured level of an identified defect in an amorphous nitride. In HSE06, eleven vertical levels in amorphous oxides were 0.9 eV from measured absorption, photoemission and detrapping energies (root mean square), which misses our bar of 0.6, though an absorption also has the attraction that these leave out. The error in a change was 1.2 eV, against 2.1 for predicting none. HSE06's thermodynamic levels in two silicate glasses failed against redox potentials in melts: under 80% of pairs were in order, and changes were worse than predicting none. A melt compensates each charge and these cells don't, and the errors follow the defect's charge, by about 1 eV for each unit.", "definitions": "A level is the Fermi level at which two relaxed charges are equal in energy, whatever barrier lies between them. A vertical level keeps the atoms of its first charge, and has no attraction between electron and hole. Each method's edges are its own highest filled and lowest empty levels of the same cell with nothing added. They can be tail states, and they and the film's own traps can lie on the miscoordinated atoms that a fast quench leaves. U is the level at which a charge gains an electron less that at which it loses one. It is given only at sites where every carrier is on or beside the defect, and the spin on the W changes in both steps with no bond between anions made or broken, so its mean needn't be the difference of the mean levels. A carrier counts as spread if under about half of it lies in a sphere of 15 atoms' volume. So small a cell can't hold a shallow, hydrogen-like state. A state with no unpaired electron is spin-restricted. Each method has its own state of each charge, which is the lowest that it found, except that one with a spread carrier has to be 0.7 eV lower to count, and one with a carrier trapped elsewhere 0.5 eV. Charges that weren't tried can be lower, as the film itself can trap further carriers. A bond is any contact within 0.45 Å of the covalent radii's sum that no third atom bridges at over 80°. Formation energies have the Fermi level at the method's own valence edge, and exchange atoms with bcc W and Si. They leave out what the glass itself gained, where undoing the defect shows a gain. If the W held all the change, its formal valence would be the charge plus 4.", "charges_tried": ["+2", "+1", "0", "−1"], "sites": 6, "levels": [{"charges": "+2/+1", "above_valence_edge_in_hse06_ev": {"mean": 0.45, "standard_deviation": 0.36, "sites": 6}, "below_conduction_edge_in_hse06_ev": {"mean": 4.23, "standard_deviation": 0.23, "sites": 6}, "above_valence_edge_by_site_in_hse06_ev": [0.75, 0.22, 0.02, 0.94, 0.59, 0.2], "above_valence_edge_in_r2scan_ev": {"mean": -0.02, "standard_deviation": 0.34, "sites": 6}}, {"charges": "+1/0", "above_valence_edge_in_hse06_ev": {"mean": 1.82, "standard_deviation": 0.29, "sites": 6}, "below_conduction_edge_in_hse06_ev": {"mean": 2.87, "standard_deviation": 0.12, "sites": 6}, "above_valence_edge_by_site_in_hse06_ev": [2.24, 1.71, 1.4, 1.99, 1.65, 1.91], "above_valence_edge_in_r2scan_ev": {"mean": 1.28, "standard_deviation": 0.29, "sites": 6}}, {"charges": "0/−1", "above_valence_edge_in_hse06_ev": {"mean": 3.18, "standard_deviation": 0.21, "sites": 6}, "below_conduction_edge_in_hse06_ev": {"mean": 1.51, "standard_deviation": 0.26, "sites": 6}, "above_valence_edge_by_site_in_hse06_ev": [3.43, 3.11, 3.07, 2.91, 3.42, 3.13], "above_valence_edge_in_r2scan_ev": {"mean": 2.43, "standard_deviation": 0.27, "sites": 6}}], "vertical_levels": [{"from_charge": "+2", "to_charge": "+1", "above_valence_edge_in_hse06_ev": {"mean": 1.38, "standard_deviation": 0.39, "sites": 6}, "below_conduction_edge_in_hse06_ev": {"mean": 3.31, "standard_deviation": 0.22, "sites": 6}, "above_valence_edge_by_site_in_hse06_ev": [1.71, 1.09, 0.82, 1.82, 1.58, 1.25]}, {"from_charge": "+1", "to_charge": "+2", "above_valence_edge_in_hse06_ev": {"mean": -0.43, "standard_deviation": 0.32, "sites": 6}, "below_conduction_edge_in_hse06_ev": {"mean": 5.12, "standard_deviation": 0.18, "sites": 6}, "above_valence_edge_by_site_in_hse06_ev": [-0.05, -0.58, -0.79, -0.17, -0.23, -0.77], "notes_on_hse06": ["At all 6 sites it lies within the valence band."]}, {"from_charge": "+1", "to_charge": "0", "above_valence_edge_in_hse06_ev": {"mean": 2.72, "standard_deviation": 0.36, "sites": 6}, "below_conduction_edge_in_hse06_ev": {"mean": 1.96, "standard_deviation": 0.23, "sites": 6}, "above_valence_edge_by_site_in_hse06_ev": [3.09, 2.74, 2.18, 2.95, 2.39, 2.97]}, {"from_charge": "0", "to_charge": "+1", "above_valence_edge_in_hse06_ev": {"mean": 0.91, "standard_deviation": 0.27, "sites": 6}, "below_conduction_edge_in_hse06_ev": {"mean": 3.78, "standard_deviation": 0.09, "sites": 6}, "above_valence_edge_by_site_in_hse06_ev": [1.36, 0.71, 0.59, 1.02, 0.91, 0.85]}, {"from_charge": "0", "to_charge": "−1", "above_valence_edge_in_hse06_ev": {"mean": 4.37, "standard_deviation": 0.38, "sites": 6}, "below_conduction_edge_in_hse06_ev": {"mean": 0.31, "standard_deviation": 0.36, "sites": 6}, "above_valence_edge_by_site_in_hse06_ev": [4.6, 4.15, 3.94, 4.29, 4.23, 5.02], "notes_on_hse06": ["At 1 of the 6 sites it lies within the conduction band."]}, {"from_charge": "−1", "to_charge": "0", "above_valence_edge_in_hse06_ev": {"mean": 1.56, "standard_deviation": 0.6, "sites": 6}, "below_conduction_edge_in_hse06_ev": {"mean": 3.12, "standard_deviation": 0.73, "sites": 6}, "above_valence_edge_by_site_in_hse06_ev": [1.89, 2.01, 2.12, 0.51, 1.57, 1.26]}], "u_by_charge_in_hse06_ev": {"+1": {"mean": 1.37, "standard_deviation": 0.26, "sites": 6}, "0": {"mean": 1.36, "standard_deviation": 0.32, "sites": 6}}, "states_in_hse06": [{"charge": "+2", "sites_where_it_is_the_lowest_of_the_charges_tried_somewhere_in_the_gap": 6, "sites_by_unpaired_electrons": {"0": 6}, "bonds_of_the_added_W": {"N": {"mean_number": 3.5, "mean_length_angstrom": 1.93}, "O": {"mean_number": 1.2, "mean_length_angstrom": 1.93}}, "formation_energy_in_r2scan_ev": {"mean": 2.94, "standard_deviation": 1.09, "sites": 6}}, {"charge": "+1", "sites_by_where_its_carriers_lie": {"on or beside the defect": 6}, "sites_where_it_is_the_lowest_of_the_charges_tried_somewhere_in_the_gap": 6, "sites_by_unpaired_electrons": {"1": 6}, "sites_by_element_with_most_spin": {"W": 6}, "spin_on_the_added_W_where_the_state_has_unpaired_electrons": {"mean": 0.73, "standard_deviation": 0.02, "sites": 6}, "bonds_of_the_added_W": {"N": {"mean_number": 3.5, "mean_length_angstrom": 1.97}, "O": {"mean_number": 1.2, "mean_length_angstrom": 1.98}}, "formation_energy_in_r2scan_ev": {"mean": 2.91, "standard_deviation": 0.81, "sites": 6}}, {"charge": "0", "sites_by_where_its_carriers_lie": {"on or beside the defect": 6}, "sites_where_it_is_the_lowest_of_the_charges_tried_somewhere_in_the_gap": 6, "sites_by_unpaired_electrons": {"2": 6}, "sites_by_element_with_most_spin": {"W": 6}, "spin_on_the_added_W_where_the_state_has_unpaired_electrons": {"mean": 1.45, "standard_deviation": 0.04, "sites": 6}, "bonds_of_the_added_W": {"N": {"mean_number": 3.5, "mean_length_angstrom": 2.02}, "O": {"mean_number": 1.0, "mean_length_angstrom": 2.01}}, "formation_energy_in_r2scan_ev": {"mean": 4.19, "standard_deviation": 0.74, "sites": 6}}, {"charge": "−1", "sites_by_where_its_carriers_lie": {"on or beside the defect": 6}, "sites_where_it_is_the_lowest_of_the_charges_tried_somewhere_in_the_gap": 6, "sites_by_unpaired_electrons": {"1": 5, "3": 1}, "sites_by_element_with_most_spin": {"W": 6}, "spin_on_the_added_W_where_the_state_has_unpaired_electrons": {"mean": 0.96, "standard_deviation": 0.56, "sites": 6}, "bonds_of_the_added_W": {"N": {"mean_number": 3.5, "mean_length_angstrom": 2.06}, "O": {"mean_number": 0.8, "mean_length_angstrom": 1.87}, "Si": {"mean_number": 0.5, "mean_length_angstrom": 2.76}}, "formation_energy_in_r2scan_ev": {"mean": 6.62, "standard_deviation": 0.73, "sites": 6}}], "film": {"cells": 6, "atoms_in_a_cell": {"N": 44, "O": 22, "Si": 44}, "atoms_of_all_its_cells_by_number_of_bonds_in_r2scan": {"N": {"2": 3, "3": 257, "4": 4}, "O": {"2": 128, "3": 4}, "Si": {"4": 259, "5": 5}}, "density_in_r2scan_rvv10_g_per_cm3": 2.84, "static_dielectric_constant_in_r2scan": 6.31, "electronic_dielectric_constant_in_r2scan": 3.33, "gap_in_hse06_ev": 4.68, "gap_in_r2scan_ev": 3.73, "cells_found_to_trap_one_hole_stably_with_nothing_added_in_hse06": "6 of 6", "level_of_that_hole_above_valence_edge_in_hse06_ev": {"mean": 0.44, "standard_deviation": 0.3, "sites": 6}, "cells_found_to_trap_one_electron_stably_with_nothing_added_in_hse06": "6 of 6", "level_of_that_electron_above_valence_edge_in_hse06_ev": {"mean": 3.75, "standard_deviation": 0.5, "sites": 6}}, "run_times": ["a batch of r²SCAN relaxations in our DFT code, 85 runs (110 atoms): 11 to 1,659 s each on 16 vCPUs (AMD EPYC).", "a batch of r²SCAN single points in our DFT code, 6 runs (110 atoms): 8 to 13 s each on 16 vCPUs (AMD EPYC).", "a batch of HSE06 relaxations in our DFT code, 37 runs (110 atoms): 55 to 968 s each on 16 vCPUs (AMD EPYC).", "a batch of HSE06 single points in our DFT code, 12 runs (110 atoms): 23 to 938 s each on 16 vCPUs (AMD EPYC)."]}